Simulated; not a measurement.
{"formula": "C2H8N10O4", "space_group": "P2_1/c", "property": "spin–orbit splittings at the band edges", "method": {"name": "r²SCAN with spin–orbit coupling", "program": "dft", "known_error": "In our tests on 11 semiconductors with no atom heavier than tellurium, r²SCAN's split-off energies were typically 5% under the measured ones (in Carrier and Wei, arXiv:cond-mat/0403409), while its gaps are usually too narrow, and its spin splittings have had only one test against measurement (Sakano et al., arXiv:1205.3005)."}, "notes": ["The bands, and so the gap, were made self-consistent with spin–orbit coupling, with no atom moved.", "The crystal has an inversion, which with time reversal keeps every level twofold, so no band's spins are split.", "Coordinates of k are in the reciprocal axes of the conventional cell.", "The remaining notes are on the crystal's structure and ground state.", "In a crystal of molecules, the gap in r²SCAN+rVV10 was typically 35 to 45% narrower than by G₀W₀ in our tests."], "values": {"r²SCAN_gap_without_the_coupling_eV": 3.84, "r²SCAN_gap_with_the_coupling_eV": 3.84, "valence_top_at": "near k = (0.08, 0, 0.33)", "conduction_bottom_at": "near k = (0.5, 0, −0.33)", "valence_spin_splitting_meV": 0, "valence_spin_splitting_coefficient_α_eV_Å": 0, "conduction_spin_splitting_meV": 0, "conduction_spin_splitting_coefficient_α_eV_Å": 0}, "structure": {"cell": {"a": 5.509, "b": 11.305, "c": 6.35, "beta": 95.93}, "sites": [["C", "4e", 0.1028, 0.0331, 0.4735], ["H", "4e", 0.0327, 0.1624, 0.8732], ["H", "4e", 0.1971, 0.5645, 0.4534], ["H", "4e", 0.2758, 0.6939, 0.3475], ["H", "4e", 0.4399, 0.6397, 0.5654], ["O", "4e", 0.1153, 0.7135, 0.6094], ["O", "4e", 0.2648, 0.0926, 0.8231], ["N", "4e", 0.1738, 0.0522, 0.2819], ["N", "4e", 0.2624, 0.0879, 0.6166], ["N", "4e", 0.2655, 0.6482, 0.486], ["N", "4e", 0.3768, 0.1176, 0.3133], ["N", "4e", 0.4333, 0.1399, 0.5143]], "relaxed_in": "r²SCAN+rVV10", "starting_structure": "a measured one from the Crystallography Open Database"}, "ground_state": {"method": "r²SCAN+rVV10", "program": "dft", "energy_above_hull_meV_per_atom": 495, "magnetic_order": "none"}, "notes_on_the_results": {"notes": ["Without the coupling, neither edge is a threefold level that lies clear of the other bands, so no split-off energy is given."]}, "run_times": {"this_property": ["r²SCAN single point (48 atoms, 24 k-points): 13 s on 4 vCPUs (AMD EPYC).", "r²SCAN single point (48 atoms, 108 k-points): 7 s on 16 vCPUs (AMD EPYC).", "r²SCAN single point with band energies, 3 runs (48 atoms, 24 k-points): from 6 s (bands at 10 k-points) to 16 s (bands at 78 k-points) on 16 vCPUs (AMD EPYC), summing to 30 s.", "r²SCAN+SOC single point with band energies (48 atoms, 24 k-points, with a search for the band edges over many further k-points): 26 s on 16 vCPUs (AMD EPYC).", "Together these used 18 vCPU-minutes."]}}